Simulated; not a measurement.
{"formula": "C7H5NO5Pb", "space_group": "P2_1/c", "property": "effective masses", "method": {"name": "r²SCAN+rVV10 without spin–orbit coupling or phonons, as the bare bands' conductivity masses, averaged over each edge's carriers at 300 K", "program": "The DFT code and BoltzTraP2 26.3.1"}, "notes": ["A carrier's mass is the harmonic mean over directions.", "The distance to the next band is the least at one k-point, among the states within 0.1 eV of the edge.", "Spin–orbit coupling on its heavy atoms can change the masses markedly.", "Coordinates of k are in the reciprocal axes of the conventional cell.", "The remaining notes are on the crystal's structure and ground state.", "The gap in r²SCAN+rVV10 is typically 20 to 30% too narrow, by our tests."], "caution": "Some of these results are doubtful; see the notes after them.", "values": {"electron_mass_mₑ": 3.0, "electron_masses_by_direction_mₑ": {"at 3° from a": 1.4, "at 3° from the normal to the ab plane": 4.8, "along b": 18}, "electron_density_of_states_mass_mₑ": 4.0, "effective_density_of_conduction_states_at_300_K_per_cm3": 2e+20, "conduction_bottom_at": "zone-boundary point k = (0.5, 0, 0)", "distance_to_the_next_conduction_band_eV": 0.0, "hole_mass_mₑ": 2.7, "hole_masses_by_direction_mₑ": {"at 13° from a": 1.9, "along b": 2.6, "at 13° from the normal to the ab plane": 4.9}, "hole_density_of_states_mass_mₑ": 2.6, "effective_density_of_valence_states_at_300_K_per_cm3": 1.1e+20, "valence_top_at": "Γ", "distance_to_the_next_valence_band_eV": 0.09}, "structure": {"cell": {"a": 10.827, "b": 11.081, "c": 6.474, "beta": 90.03}, "sites": [["N", "4e", 0.2293, 0.0717, 0.154], ["H", "4e", 0.0466, 0.0194, 0.1577], ["H", "4e", 0.1154, 0.1001, 0.6074], ["H", "4e", 0.2473, 0.5948, 0.1741], ["H", "4e", 0.3419, 0.1477, 0.6082], ["H", "4e", 0.3873, 0.5529, 0.1555], ["Pb", "4e", 0.3135, 0.636, 0.7186], ["C", "4e", 0.0638, 0.2129, 0.1291], ["C", "4e", 0.0724, 0.738, 0.3687], ["C", "4e", 0.1086, 0.0957, 0.1452], ["C", "4e", 0.1482, 0.1923, 0.6179], ["C", "4e", 0.2732, 0.2181, 0.6196], ["C", "4e", 0.3102, 0.1624, 0.1401], ["C", "4e", 0.4454, 0.1316, 0.1548], ["O", "4e", 0.1025, 0.6522, 0.8592], ["O", "4e", 0.1473, 0.6507, 0.3747], ["O", "4e", 0.3101, 0.566, 0.0773], ["O", "4e", 0.4734, 0.029, 0.2288], ["O", "4e", 0.4789, 0.7092, 0.4053]], "relaxed_in": "r²SCAN+rVV10", "starting_structure": "a measured one from the Crystallography Open Database"}, "ground_state": {"method": "r²SCAN+rVV10", "program": "dft", "energy_above_hull_meV_per_atom": 155, "magnetic_order": "none"}, "notes_on_the_results": {"on_the_method": {"known_error": "We have no test on bands as narrow as its electrons', whose masses depend strongly on the functional, and whose real carriers often hop as small polarons, while in our tests the holes' masses of nine semiconductors were 13% off HSE06's."}}, "run_times": {"this_property": ["r²SCAN+rVV10 single point with band energies, 7 runs (76 atoms, 12 k-points): from 8 s (bands at 1 k-point) to 1.7 min (bands at 320 k-points) on 16 vCPUs (AMD EPYC), summing to 6.4 min.", "BoltzTraP2, band interpolation and Boltzmann transport (76 atoms, 8 bands, 474 irreducible k-points): 10 s on 4 vCPUs (AMD EPYC).", "Together these used 1.7 vCPU-hours."]}}